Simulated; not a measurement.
{"formula": "PdTe2Se", "space_group": "P-1", "property": "orbital make-up of the electronic states", "method": {"name": "r²SCAN+rVV10, with Löwdin's projections of the states", "program": "our DFT code", "known_error": "In our tests on 61 crystals, our DFT code and VASP agreed within 0.05 eV on a centre and 1 point on a share nine times in ten, but another choice of orbitals often changes a share by 10 to 60% of itself, and typically moves a centre by 0.1 eV, or by 0.3 for an early metal's d and 0.7 for a metal's p."}, "notes": ["Our DFT code projects the states on free atoms' orbitals, made orthogonal by Löwdin's method, and our own script averages over energy, so counts and shares are approximate.", "A shell's centre is the mean energy of the middle 80% of its filled states, over all its element's atoms, and its marks are the means around their 10% and 90% points. Its count includes its share of the bonds, so a formally empty shell has one too.", "Energies are from the Fermi level, and states are counted down to −12 eV, or −17 for Te 5s, Te 5p and Se 4p. A shell may have gaps between its marks, so its centre is a mean and needn't be a level. Weight in a distant band can pull a mark far out, and the centre too.", "Densities of states are of both spins, and are converged to about 5%, except beside narrow peaks and in dips. Those at the Fermi level are averaged over about 0.1 eV, so beside a steep edge they take in its tail.", "The rest of the states lies in shells that aren't named, such as most elements' outer s, or in no orbital, as between the atoms. Most metals' empty p shells aren't projected on, so their neighbours' counts and shares take in part of that weight.", "These states are calculated without spin–orbit coupling, which would split Se 4p and Te 5p."], "structure": {"cell": {"a": 4.088, "b": 6.932, "c": 7.974, "alpha": 101.88, "beta": 92.6, "gamma": 92.51}, "sites": [["Pd", "1a", 0, 0, 0], ["Pd", "1e", 0.5, 0.5, 0], ["Te", "2i", 0.0037, 0.3711, 0.1722], ["Te", "2i", 0.4587, 0.129, 0.8175], ["Se", "2i", 0.0934, 0.168, 0.5386]], "relaxed_in": "r²SCAN+rVV10", "starting_structure": "a calculated one from the Alexandria database"}, "values": {"filled_shells": {"Pd 4d": {"electrons_per_atom": 9.2, "centre_eV": -3.68, "lower_mark_eV": -5.2, "upper_mark_eV": -2.0}, "Te 5s": {"electrons_per_atom": 1.9, "centre_eV": -11.46, "lower_mark_eV": -12.9, "upper_mark_eV": -6.5}, "Te 5p": {"electrons_per_atom": 4.0, "centre_eV": -3.23, "lower_mark_eV": -5.6, "upper_mark_eV": -0.7}, "Se 4p": {"electrons_per_atom": 4.2, "centre_eV": -3.24, "lower_mark_eV": -6.9, "upper_mark_eV": -0.7}}, "states_at_the_fermi_level_per_eV_per_atom": 0.31, "mean_states_per_eV_per_atom_in_ranges_from_the_fermi_level": {"−1.5 to 0 eV": 0.61, "−0.3 to 0 eV": 0.42, "0 to 0.3 eV": 0.25, "0 to 1.5 eV": 0.5}, "shares_at_the_fermi_level_percent": {"Te 5p": 55, "Se 4p": 28, "Pd 4d": 9, "Te 5s": 3, "the rest": 4}, "states_at_the_fermi_level_per_eV_per_atom_of_its_element": {"Pd 4d": 0.11, "Te 5s": 0.018, "Te 5p": 0.34, "Se 4p": 0.35}}, "ground_state": {"method": "r²SCAN+rVV10", "program": "our DFT code", "energy_above_hull_meV_per_atom": 104, "magnetic_order": "none"}, "notes_on_the_results": {"notes": ["Within 1.5 eV of the Fermi level the density of states, per eV and atom and averaged over about 0.1 eV, is highest (0.81) at +1.30 eV. Within 1.5 eV of the Fermi level it is lowest (0.23) at +0.15 eV."]}, "run_times": {"this_property": ["Our DFT code, r²SCAN+rVV10 single point with density of states (8 atoms, 270 k-points, 1,440-point k-mesh for the density of states): 60 s on 16 vCPUs (AMD EPYC)."]}}